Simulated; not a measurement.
{"formula": "Bi2CoO6", "space_group": "P321", "property": "relaxed structure and formation energy", "method": {"name": "r²SCAN+U (U = 2.3 eV on Co)", "program": "dft", "known_error": "On oxides and halides with a U in our tests, it missed measured formation enthalpies by 0.03 eV per atom and volumes by 1% on average. Its competing phases and elements may have used one too. Put on one zero, their energies agreed within 0.13 meV per atom in nine of ten, but about one magnetic run in fifty ended in another state."}, "notes": ["A learned potential took the relaxation's first steps, and DFT finished it. No distortion of lower symmetry was looked for, except any that an order of spins or orbitals brings, so the crystal may be unstable against one.", "The values with spin–orbit coupling rest on a further run, with no atom moved. All the others leave it out. In our tests on four compounds of Pb, formation energies lay 0.12 eV per atom below measured enthalpies on average without the coupling, and 0.03 below with it.", "The hull is built from a list of measured and predicted phases of these elements, in the same method. Most of those were relaxed by a learned potential and then loosely by DFT, which in a few left the potential's cell as it was.", "The energies of the metals with a U, and of O₂, F₂ and Cl₂, each have a shift that is fitted to measured formation enthalpies.", "The states at the Fermi level are averaged over about 0.1 eV.", "A label such as Bi1 counts that element's sites, in the structure's order.", "The formation energy is relative to rhombohedral Bi, Co's fitted energy and O₂'s fitted energy.", "The relaxed crystal is itself among the listed phases, one from the Materials Project."], "caution": "Some of these results are doubtful; see the notes after them.", "values": {"formation_energy_eV_per_atom": -1.094, "energy_above_hull_meV_per_atom": 44, "band_gap_eV": 0.0, "states_at_fermi_level_per_eV_per_atom": 0.34, "unenhanced_sommerfeld_coefficient_mJ_per_K2_per_mol_of_atoms": 0.8, "density_g_per_cm3": 8.6, "volume_Å3_per_atom": 12.29, "magnetic_order": "none", "list_of_orders": [{"order": "no moments", "energy_meV_per_magnetic_atom": 0}, {"order": "parallel spins (1.5 μB on Co)", "energy_meV_per_magnetic_atom": 1665}], "formation_energy_with_spin_orbit_eV_per_atom": -0.987, "band_gap_with_spin_orbit_eV": 0.0, "states_at_fermi_level_with_spin_orbit_per_eV_per_atom": 0.34, "dimensions_of_bonding": 3, "is_polar": false, "nearest_neighbours_Å": {"Co–O": 1.89, "Bi–O": 2.1}, "neighbours": {"Bi1": "6 O (2 at 2.19, 2 at 2.25 and 2 at 2.27 Å) [BiO₆ octahedron, angles 67 to 101°]", "Bi2": "6 O (2 at 2.10, 2 at 2.12 and 2 at 2.16 Å) [BiO₆ octahedron, angles 73 to 103°]", "Co1 and Co2": "6 O at 1.89 to 1.90 Å [CoO₆ octahedron, angles 84 to 95°]", "O1, O2 and O3": "1 Co at 1.89 to 1.90 Å and 2 Bi at 2.10 to 2.27 Å"}, "shortest_distances_of_other_pairs_Å": {"Bi–Co": 3.14, "Bi–Bi": 3.84}, "lowest_mixture_of_other_formulas": [{"formula": "BiO2", "space_group": "C2/c", "share_of_atoms": 0.667, "formation_energy_eV_per_atom": -1.199, "structure_is_from": "the Materials Project"}, {"formula": "Co3O4", "space_group": "Fd-3m", "share_of_atoms": 0.259, "formation_energy_eV_per_atom": -1.309, "structure_is_from": "the Materials Project"}, {"formula": "O2", "share_of_atoms": 0.074}], "energy_above_that_mixture_meV_per_atom": 44}, "structure": {"cell": {"a": 8.824, "c": 4.921}, "sites": [["Bi", "3e", 0.3731, 0, 0], ["Bi", "3f", 0.7072, 0, 0.5], ["Co", "1a", 0, 0, 0], ["Co", "2d", "1/3", "2/3", 0.4937], ["O", "6g", 0.0863, 0.2018, 0.2187], ["O", "6g", 0.1329, 0.5973, 0.2754], ["O", "6g", 0.2268, 0.4612, 0.7127]], "relaxed_in": "r²SCAN+U (U = 2.3 eV on Co)", "before_relaxation": {"source": "a calculated one from the Materials Project", "space_group": "P321", "cell": {"a": 8.81, "c": 4.984}, "sites": [["Bi", "3e", 0.3769, 0, 0], ["Bi", "3f", 0.7102, 0, 0.5], ["Co", "1a", 0, 0, 0], ["Co", "2d", "1/3", "2/3", 0.4998], ["O", "6g", 0.0817, 0.1993, 0.216], ["O", "6g", 0.1371, 0.5997, 0.283], ["O", "6g", 0.232, 0.4652, 0.7192]]}}, "notes_on_the_results": {"notes": ["Through its 6 O, Bi1 shares an edge with 1 Co, and corners with 6 Bi (Bi–O–Bi 124 to 125°) and 4 Co. Through its 6 O, Bi2 shares edges with 2 Co, and corners with 6 Bi (Bi–O–Bi 124 to 125°) and 2 Co. Through its 6 O, each Co shares edges with 3 Bi, and corners with 6 Bi.", "Learned potentials relaxed some other structures of this formula and put them higher, and DFT didn't calculate them. The nearest is in space group P4_2/mnm, and is estimated to lie about 80 meV per atom higher.", "This is the lowest state found from seven collinear starts. The list's distances and energies, per magnetic atom, are from rougher runs with fewer k-points, on the structure relaxed from parallel spins. With the two compared states relaxed and with the full k-points, this state lies 430 meV per magnetic atom below parallel spins. The atoms that count as magnetic here are 1/3 of the Co.", "Occupations of the d shells' natural orbitals, out of 1 for each spin, with U = 2.3 eV on Co: Co1, 0.98, 0.97 × 2, 0.34 × 2 in both spins; Co2, 0.98, 0.97 × 2, 0.35 × 2 in both spins.", "A run that starts from free atoms' orbitals, with high parallel spins, ends instead in another metallic state with moments of 1.3 μB. That lies 28 meV per atom above the lowest state that a search of the orbitals finds, with both on a starting guess that a learned potential had relaxed and DFT hadn't.", "The crystal comes out as a metal with its U, which suits insulators: a U favours moments, and an order of charges or orbitals that would open a gap can be missed."]}, "run_times": {"relaxation_and_ground_state": ["The learned potential PET-OMat, first guess at the structure, which DFT may not use (27 atoms): 11 s on 4 vCPUs (AMD EPYC).", "r²SCAN+U single point, 12 runs (27 atoms): from 33 s (112 k-points, light settings) to 3.4 min (36 k-points, spin-polarised) on 4 vCPUs (AMD EPYC), summing to 22 min.", "r²SCAN+U single point, 9 runs: from 26 s (27 atoms, 112 k-points, spin-polarised, light settings) to 50 s (54 atoms, 4×4×4 k-mesh, spin-polarised, light settings) on 16 vCPUs (AMD EPYC), summing to 5.2 min.", "r²SCAN+U search for the lowest filling of the orbitals, 2 runs (27 atoms, 9 k-points, spin-polarised, light settings): 3.1 to 14 min each on 4 vCPUs (AMD EPYC).", "r²SCAN+U relaxation, 7 runs: from 40 s (27 atoms, 144 k-points, 6 steps) to 14 min (27 atoms, 128 k-points, spin-polarised, 15 steps) on 16 vCPUs (AMD EPYC), summing to 56 min.", "r²SCAN+U single point with band energies (27 atoms, 288 k-points, bands at 120 k-points): 59 s on 16 vCPUs (AMD EPYC).", "r²SCAN+U single point with density of states (27 atoms, 72 k-points, 576-point k-mesh for the density of states): 29 s on 16 vCPUs (AMD EPYC).", "r²SCAN+U+SOC single point with density of states (27 atoms, 72 k-points, 576-point k-mesh for the density of states): 6.5 min on 16 vCPUs (AMD EPYC).", "Together these used 21 vCPU-hours."]}}